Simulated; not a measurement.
{"formula": "Pb2(CO3)F2", "space_group": "Pbcn", "property": "relaxed structure and formation energy", "method": {"name": "r²SCAN", "program": "dft", "known_error": "On oxides and halides in our tests, it missed measured formation enthalpies by 0.07 eV per atom and volumes by 1% on average. Its competing phases and elements may have used any of our builds. Put on one zero, their energies agreed within 0.13 meV per atom in nine of ten, but about one magnetic run in fifty ended in another state."}, "notes": ["A learned potential took the relaxation's first steps, and DFT finished it. No distortion of lower symmetry was looked for, except any that an order of spins or orbitals brings, so the crystal may be unstable against one.", "The values with spin–orbit coupling rest on a further run, with no atom moved. All the others leave it out. In our tests on four compounds of Pb, formation energies lay 0.12 eV per atom below measured enthalpies on average without the coupling, and 0.03 below with it.", "The hull is built from a list of measured and predicted phases of these elements, in the same method. Most of those were relaxed by a learned potential and then loosely by DFT, which in a few left the potential's cell as it was.", "Without spin–orbit coupling, which lowers free atoms of Tl, Pb, Bi and Po, the cohesive energy is too high.", "A label such as O1 counts that element's sites, in the structure's order.", "The formation energy is relative to fcc Pb, graphite, O₂ molecules and F₂ molecules.", "Our list of phases has no other structure of this formula, so none was compared.", "The gap in r²SCAN is typically 20 to 30% too narrow, by our tests.", "With spin–orbit coupling a gap in r²SCAN is usually too narrow, so it needn't be nearer the real one than the gap without."], "values": {"formation_energy_eV_per_atom": -1.9, "energy_above_hull_meV_per_atom": 0, "cohesive_energy_eV_per_atom": 4.84, "band_gap_eV": 4.02, "gap_is_direct": false, "least_direct_gap_eV": 4.08, "density_g_per_cm3": 7.4, "volume_Å3_per_atom": 14.37, "magnetic_order": "none", "formation_energy_with_spin_orbit_eV_per_atom": -1.808, "band_gap_with_spin_orbit_eV": 3.63, "least_direct_gap_with_spin_orbit_eV": 3.68, "dimensions_of_bonding": 3, "is_polar": false, "nearest_neighbours_Å": {"C–O": 1.29, "Pb–F": 2.45}, "neighbours": {"Pb": "4 F at 2.45 to 2.73 Å and 5 O at 2.54 to 2.99 Å", "C": "3 O at 1.29 Å", "O1": "1 C at 1.29 Å and 4 Pb (2 at 2.89 and 2 at 2.91 Å)", "O2": "1 C at 1.29 Å and 3 Pb (1 at 2.54, 1 at 2.59 and 1 at 2.99 Å)", "F": "4 Pb at 2.45 to 2.73 Å"}, "shortest_distances_of_other_pairs_Å": {"Pb–C": 3.11, "Pb–Pb": 3.89}, "lowest_mixture_of_other_formulas": [{"formula": "PbCO3", "space_group": "Pnma", "share_of_atoms": 0.625, "formation_energy_eV_per_atom": -1.494, "structure_is_from": "the Materials Project"}, {"formula": "PbF2", "space_group": "Fm-3m", "share_of_atoms": 0.375, "formation_energy_eV_per_atom": -2.557, "structure_is_from": "the Materials Project"}], "energy_above_that_mixture_meV_per_atom": -8}, "structure": {"cell": {"a": 8.074, "b": 8.341, "c": 6.83}, "sites": [["Pb", "8d", 0.1841, 0.1581, 0.0522], ["C", "4c", 0, 0.5188, 0.25], ["O", "4c", 0, 0.6731, 0.25], ["O", "8d", 0.1302, 0.4417, 0.1943], ["F", "8d", 0.1124, 0.1123, 0.3988]], "relaxed_in": "r²SCAN", "before_relaxation": {"source": "a calculated one from the Materials Project", "space_group": "Pbcn", "cell": {"a": 8.175, "b": 8.39, "c": 7.001}, "sites": [["Pb", "8d", 0.1834, 0.1588, 0.0533], ["C", "4c", 0, 0.5196, 0.25], ["O", "4c", 0, 0.6746, 0.25], ["O", "8d", 0.1299, 0.4424, 0.1942], ["F", "8d", 0.1128, 0.1134, 0.399]]}}, "notes_on_the_results": {"notes": ["Through its 5 O and 4 F, Pb shares faces with 2 Pb, edges with 8 Pb and 1 C, and corners with 2 Pb and 3 C. Through its 3 O, C shares edges with 2 Pb, and corners with 6 Pb.", "The relaxed crystal is itself among the listed phases, one from the Materials Project, and the Materials Project or the COD lists a sample in its space group.", "No moments survive from a start with parallel spins.", "The band gap is indirect, from Γ to a point near k = (0, 0, 0.3). At their nearest, the two edges' k-points lie 0.28 Å⁻¹ apart. The least direct gap lies at Γ. Here k is in the reciprocal axes of the conventional cell."]}, "run_times": {"relaxation_and_ground_state": ["The learned potential PET-MAD, first guess at the structure, which DFT may not use (32 atoms): 26 s on 4 vCPUs (AMD EPYC).", "r²SCAN single point, 2 runs (32 atoms): 18 s (3×3×3 k-mesh) and 27 s (24 k-points, spin-polarised) on 4 vCPUs (AMD EPYC).", "r²SCAN relaxation, 2 runs (32 atoms): 22 s (96 k-points, 2 steps) and 24 s (24 k-points, 9 steps) on 16 vCPUs (AMD EPYC).", "r²SCAN single point with band energies, 2 runs (32 atoms, 24 k-points): 10 s (bands at 18 k-points) and 17 s (bands at 58 k-points) on 16 vCPUs (AMD EPYC).", "r²SCAN+SOC single point with band energies, 2 runs (32 atoms, 3×3×3 k-mesh): 31 s (bands at 13 k-points) and 37 s (with a search for the band edges over many further k-points) on 16 vCPUs (AMD EPYC).", "Together these used 42 vCPU-minutes."]}}